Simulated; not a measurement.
{"step": "MoBr2* → MoBr* + Br*", "covered_by": "O*, 15 in the cell, or 12.1 a nm²", "face": "tetragonal MoSi₂(112)", "about": "Part of a network of reactions for the thermal atomic layer deposition of MoSi2 on itself. The slab was cut from the crystal at rev-vdW-DF2's lattice (a = 3.215, c = 7.867 Å), and is 8.3 Å thick, with its lowest 57% of atoms held and Si outermost. In rev-vdW-DF2 it had the lowest surface energy of 19 endings of 9 low-index faces that aren't polar, each in its smallest cell, at chemical potentials midway between those of the film's equilibria with its two neighbouring solids. In rev-vdW-DF2's tests of this slab with Cl, CO and an adatom, a finer k-mesh than the energies' moved an energy of adsorption by up to 0.02 eV (1.8%), a wider cell (where the site was the same) by 0.03 eV (2.3%), and more held layers by 0.09 eV (7.4%), where the percentages are of those energies' mean size. Its outer atoms shift off their symmetric places, in patterns that lie within 0.02 eV a cell of one another. The film is taken to be this form of the crystal, though it may grow in another, or be amorphous.", "method": "Plane-wave PAW DFT in our DFT code. rev-vdW-DF2 made the structures and vibrations, from starts that learned potentials proposed, and r²SCAN+rVV10, optB88-vdW and RPBE are single points on those structures. optB88-vdW is close kin to rev-vdW-DF2, so their agreement shows little. RPBE has no dispersion, so it binds large fragments too weakly, to the slab and to each other. A star marks what is adsorbed. Energies are electronic, with no zero-point energy unless they say so. PET-MAD ran with D3 dispersion. The slab is Mo24Si60, with its lowest 48 atoms held, in a cell of 1.24 nm² by 25 Å, with a dipole correction. Its k-mesh is 2×2 shifted for structures and 3×3 for energies, which are extrapolated from a Gaussian smearing of 0.2 eV. Each energy had a search for lower electronic states. rev-vdW-DF2's also tested for a magnet, and the other methods have spin only where it found one. In a bond or a structure the slab's atoms are marked (s) and the layer's (l), and z is from the slab's highest atom under the layer alone. Atoms count as bonded within 1.22 times the sum of their covalent radii plus 0.1 Å, and hollows of different stacking aren't told apart. Wavenumbers are with the slab held still, so by the reduced mass the stretch of a bond to one of its atoms is too low, by up to about half where that atom is much the lighter. The layer is held still too, so the stretch of a heavy atom's bond to one of its light atoms can be several times too low. The layer's copies are spectators, and whatever the equation names is added to them. Every structure has that same count, which stay whole on the slab but are arranged anew, and its energy is taken against the layer alone, as its own search arranged it, which needn't be the lowest way. What is added can squeeze the spectators into the rest of a small cell, which can cost more than on a wide face at this coverage. Only a metal atom that is added, bare or in a complex, may bond to spectators, and not if one of its ligands is their like. Any other bond to one counts as another species, and so as another step. Whether such a layer would form, or last at a process's temperature, isn't tested here. Each reactant and product is at its lowest found, in a cell of its own with the whole layer.", "the_layer_alone_in_rev-vdW-DF2": {"copies_by_their_bonds": {"O to 2 Si": 9, "O to 1 Mo and 2 Si": 6}, "it_rebuilds_the_face": "It moves atoms of the slab by up to about 1.5 Å."}, "search": "The learned potential PET-MAD began 18 scans and 40 guesses with the bonds half made, tried tops in 64 further arrangements of the spectators, and refined the lowest. DFT tried 3 of its lowest paths, and a lower one may exist. Moves between sites, of the spectators too, are taken to be faster than the step.", "known_errors": ["Against 15 barriers of small molecules on Ru, Rh, Ir and NiAl, derived from measurements (three are those of functionals that match molecular beams, one of them RPBE), the mean absolute error was 0.41 eV (46% of the mean size) in rev-vdW-DF2, 0.50 (55%) in r²SCAN+rVV10, 0.35 (39%) in optB88-vdW and 0.16 (18%) in RPBE. On average rev-vdW-DF2 put the 7 from the gas 0.56 eV (77%) too low, the 5 splittings on the surface 0.29 eV (31%) too low and the 3 recombinations 0.28 eV (22%) too high. In rev-vdW-DF2, 29 differences between them of over 0.2 eV (0.87 on average) were 58% off, and 86% had the right sign. So rev-vdW-DF2 missed our pass mark (0.2 eV and 25%, with differences under 50% off and 85% right in sign). RPBE met it. Trends between faces are barely tested. No measured case had a halogen, a precursor or a large ligand, or was on Mo or a silicide.", "In all 26 whole reactions that were checked against tabulated enthalpies (of metal halides, carbonyls and RuO₄), all four methods put the way from the gaseous precursor to the film too far uphill, by a mean 1.6 to 1.9 eV a molecule (47% to 57% of the mean size). Their spread doesn't show this error, and how it's shared among the steps is unknown.", "That check is of clean faces. Among spectators only two values were checked, water's binding among O on Ru and CO's barrier to burning among O on Rh (with 0.44 of a layer, against the measured 0.5), and the mean absolute error was 0.18 eV (20% of the mean size) in rev-vdW-DF2, 0.33 (37%) in r²SCAN+rVV10, 0.18 (21%) in optB88-vdW and 0.27 (30%) in RPBE. These are too few for a pass.", "A lower arrangement may exist. A fragment that is no step's reactant has seldom had such a start.", "Of 161 random states and tops on covered faces, a search twice as long from another seed found one lower by over 0.1 eV for 29 (18%), by 1.12 eV at most, and only a higher one for 25. It found one for 1 of the 2 that had none.", "In 14 random cases with no spin in the narrower cells, VASP's r²SCAN+rVV10 gave the saddles' heights over their two ends within 0.008 eV of this program's on average (1.0% of their mean size), and 0.04 eV at worst."], "outcome": "The top is a saddle that was converged on DFT's forces, with a negative curvature along its mode. DFT relaxations from its two sides gave the structures before and after it. Those could stop at 0.05 eV/Å, so either may be a shelf and no true minimum.", "top_above_the_reactants_eV": {"covered": {"rev-vdW-DF2": 0.78, "r²SCAN+rVV10": 0.83, "optB88-vdW": 0.8, "RPBE": 0.9, "range": "0.12 eV, 15% of their mean size (0.05 eV without RPBE)"}, "clean": {"rev-vdW-DF2": 0.53, "r²SCAN+rVV10": 0.64, "optB88-vdW": 0.51, "RPBE": 0.52}}, "top_above_the_products_eV": {"covered": {"rev-vdW-DF2": 1.05, "r²SCAN+rVV10": 1.57, "optB88-vdW": 0.96, "RPBE": 1.67, "range": "0.71 eV, 54% of their mean size (0.61 eV without RPBE)"}, "clean": {"rev-vdW-DF2": 0.56, "r²SCAN+rVV10": 0.62, "optB88-vdW": 0.6, "RPBE": 0.73}}, "reaction_energy_eV": {"covered": {"rev-vdW-DF2": -0.28, "r²SCAN+rVV10": -0.74, "optB88-vdW": -0.16, "RPBE": -0.77, "range": "0.61 eV, 125% of their mean size (0.58 eV without RPBE)", "signs": "agree"}, "clean": {"rev-vdW-DF2": -0.04, "r²SCAN+rVV10": 0.02, "optB88-vdW": -0.09, "RPBE": -0.21}}, "rise_of_the_top_from_the_clean_face_eV": {"rev-vdW-DF2": 2.11, "r²SCAN+rVV10": 2.13, "optB88-vdW": 2.07, "RPBE": 2.82, "range": "0.75 eV, 33% of their mean size (0.06 eV without RPBE)", "signs": "agree"}, "rates": {"about": "By transition-state theory, at kT/h over the highest in free energy of the top and the two sides, with no tunnelling, diffusion or count of equivalent paths. Where two fragments meet, a constant is per site, and is to be multiplied by both coverages. The adsorbate's atoms vibrate harmonically on a rigid slab, with imaginary modes and those under 50 cm⁻¹ raised to that, which understates the entropy of what is loosely bound. They leave out the layer's own vibrations and the entropy of its arrangements.", "°C": [200, 300, 400], "forward": {"rev-vdW-DF2_zero_point_change_to_the_top_eV": -0.01, "rev-vdW-DF2_prefactor_over_the_top_at_300_°C_per_s": "2.6e+12", "log10_rate_constant_per_s": {"rev-vdW-DF2": [4.2, 5.7, 6.7], "r²SCAN+rVV10": [3.7, 5.2, 6.3], "optB88-vdW": [4.0, 5.5, 6.5], "RPBE": [2.9, 4.6, 5.7], "range": [1.3, 1.1, 1.0], "range_without_RPBE": [0.5, 0.5, 0.4]}}, "backward": {"rev-vdW-DF2_zero_point_change_to_the_top_eV": -0.01, "rev-vdW-DF2_prefactor_over_the_top_at_300_°C_per_s": "2.3e+12", "log10_rate_constant_per_s": {"rev-vdW-DF2": [1.2, 3.2, 4.5], "r²SCAN+rVV10": [-4.2, -1.3, 0.7], "optB88-vdW": [2.2, 4.0, 5.3], "RPBE": [-5.4, -2.2, -0.1], "range": [7.6, 6.2, 5.4], "range_without_RPBE": [6.4, 5.3, 4.6]}}}, "in_rev-vdW-DF2": {"apart": {"MoBr2*": "Mo to 2 Mo and 4 Si; Br to 1 Si; Mo to a spectator's O (×2)", "MoBr*": "Mo to 2 Mo and 3 Si; Mo to a spectator's O (×2)", "Br*": "Br to 1 Si"}, "along_the_path": {"before": {"eV_against_the_top_on_the_structures_mesh": -0.73, "parting_Mo1–Br3_Å": 3.01, "bonded": "Mo to 2 Mo and 4 Si; Br to 1 Si; Mo to a spectator's O (×2)"}, "top": {"eV_against_the_top_on_the_structures_mesh": 0.0, "parting_Mo1–Br3_Å": 3.0, "bonded": "Mo to 2 Mo and 4 Si; Br to 2 Si; Mo to a spectator's O (×2)"}, "after": {"eV_against_the_top_on_the_structures_mesh": -1.27, "parting_Mo1–Br3_Å": 4.58, "bonded": "Mo to 2 Mo and 4 Si; Br to 1 Si; Mo to a spectator's O (×2)"}}, "at_the_top": {"bonds_to_the_slab_Å": {"Mo1–Si(s)": [2.45, 2.6, 2.64, 2.68], "Mo1–Mo(s)": [2.79, 3.25], "Br3–Si(s)": [2.69, 2.88]}, "own_bonds_Å": {"Mo1–Br2": 2.47, "Mo1–Br3": 3.0}, "bader_charge_e": -0.03, "bader_charges_e": {"Mo1": 0.82, "Br2": -0.39, "Br3": -0.47}, "work_function_eV": {"the_layer_alone": 5.82, "with_it": 5.58}, "wavenumbers_cm-1": "35 56 67 89 122 139 188 234 264", "to_the_nearest_spectators_Å": ["Mo1–O(l) 2.18", "Mo1–O(l) 2.23", "Br3–O(l) 2.97"], "structure_Å": "Mo1 0.00 0.00 0.09; Br2 0.88 -0.86 2.23; Br3 -0.78 2.24 1.94; Si(s) -0.64 -0.21 -2.41; Mo(s) -1.39 2.19 -1.85; Mo(s) 1.83 -0.92 -1.80; Si(s) 1.00 2.12 -1.21; Si(s) -2.41 1.08 0.14; Si(s) -0.15 -2.40 -0.37; Si(s) -0.07 4.49 0.28; O(l) 1.96 0.85 -0.34; O(l) -2.10 -0.50 0.67; O(l) -1.54 4.03 -0.31"}}, "doubts": ["Some of these results are doubtful; see the notes after them."], "notes_on_the_results": {"doubts": ["MoBr2*, with the layer, moves an atom of the slab by about 1.47 Å, so it doesn't simply lie on the face as that was cut.", "MoBr*, with the layer, moves an atom of the slab by about 1.89 Å, so it doesn't simply lie on the face as that was cut.", "Br*, with the layer, moves an atom of the slab by about 1.84 Å, so it doesn't simply lie on the face as that was cut.", "On a rigid slab the saddle has no imaginary mode, so its lowest one is left out of the rates.", "The top, with the layer, moves an atom of the slab by about 1.51 Å, so it doesn't simply lie on the face as that was cut."]}, "run_times": ["a search for a fragment's layers with the learned potential PET-MAD (105 atoms): 2,355 s on 16 vCPUs (AMD EPYC).", "anneals by molecular dynamics, and relaxations with a learned potential, and not DFT (99 atoms): 109 s on one shared H100.", "relaxations with a learned potential, and not DFT (99 atoms): 1 s on one shared H100.", "rev-vdW-DF2 relaxation of a slab in our DFT code, 5 runs (99 atoms): 56 to 125 s each on 16 vCPUs (AMD EPYC).", "rev-vdW-DF2 single point on a slab in our DFT code, with a search for lower electronic states, 3 runs (99 to 102 atoms): 24 to 413 s each on 16 vCPUs (AMD EPYC).", "a search for a fragment's poses with the learned potential PET-MAD (87 atoms): 571 s on 16 vCPUs (AMD EPYC).", "a search for a step's saddles with the learned potential PET-MAD, 2 runs (87 to 102 atoms): 1,408 to 1,768 s each on 16 vCPUs (AMD EPYC, Intel Xeon).", "a search for a fragment's poses among spectators with the learned potential PET-MAD (102 atoms): 520 s on 16 vCPUs (Intel Xeon).", "rev-vdW-DF2 search for a saddle and its ends in our DFT code, with the learned potential PET-MAD choosing the steps (102 atoms): 1,239 s on 16 vCPUs (Intel Xeon).", "r²SCAN+rVV10 single point on a slab in our DFT code, with a search for lower electronic states, 2 runs (99 to 102 atoms): 122 to 475 s each on 16 vCPUs (AMD EPYC, Intel Xeon).", "optB88-vdW single point on a slab in our DFT code, with a search for lower electronic states, 2 runs (99 to 102 atoms): 39 to 48 s each on 16 vCPUs (AMD EPYC).", "RPBE single point on a slab in our DFT code, with a search for lower electronic states, 2 runs (99 to 102 atoms): 28 to 38 s each on 16 vCPUs (AMD EPYC).", "rev-vdW-DF2 force constants of an adsorbate by finite differences in our DFT code (102 atoms): 354 s on 16 vCPUs (Intel Xeon)."]}